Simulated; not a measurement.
{"title": "Selective deposition: binding and first reactions of BuSH [butanethiol] on Mo(110), with half a layer of O in threefold hollows (2×1)", "notation": "A star marks what is bound to the surface.", "series": [{"series": "Selective deposition: BuSH [butanethiol] on each surface", "what_changes": "the surface"}, {"series": "Selective deposition: each inhibitor on Mo(110), with half a layer of O in threefold hollows (2×1)", "what_changes": "the inhibitor"}], "method": {"slab": "The slab was cut from the bulk crystal, with 4 atomic layers. The lowest 2 are held at the bulk's places. For this record DFT relaxed all but the 32 held atoms of the slab's 72 (Mo₆₄O₈), in a periodic cell of 10.89 by 10.89 Å at 109° (1.12 nm²) that is 30 Å high.", "dft": "Plane-wave PAW DFT, with a cutoff of 540 eV (around which the plane waves fade out), a 3×3 mesh of k-points centred on Γ, Gaussian smearing of 0.2 eV and a dipole correction. Each gas is one molecule in a box, at the same cutoff. Structures were converged on r²SCAN+rVV10's own forces, to 0.03 eV/Å unless a doubt says otherwise, by our optimiser, in which a learned potential only chooses the next point. Each energy is then a single point with a search for lower electronic states, magnetic ones included. The values in optB88-vdW, rev-vdW-DF2 and RPBE are such single points on r²SCAN+rVV10's structures, and not those methods' own minima or saddles. RPBE has no dispersion term, so can put a state that dispersion binds, as it does a large adsorbed molecule, far too high.", "search_for_poses": "Poses of the whole molecule were proposed by the learned potential PET-MAD-S 1.6.0 and another learned potential, from 240 starts and by brief heating. DFT relaxed 6 of the lowest. The bound state is the lowest that stayed whole, of those and of the reactions' own starts, and a lower one may exist.", "search_for_reactions": "The sorts of reaction were chosen by rule, from the molecule's groups and the face's sites. Each was searched with the potential PET-MAD (PET-MAD-S 1.6, learned from r²SCAN without spin), with D3(BJ) added, from many docked starts at a few sites of each kind and from the lowest poses, by climbing from half-made bonds and by driving them. DFT followed the likeliest paths of the likeliest sorts, going by their tops and by how firmly their products are held. A product is its own path's, and a lower one may lie at another site. A saddle has a negative curvature in DFT, and was followed down on both sides. No barrier was searched for between the gas, the bound state and a path's own start. A lower path, or another reaction altogether, may exist.", "warnings": "The optimiser's points go through the program's interface for dynamics, which can warn of a trajectory's energy whenever the search jumps to an unrelated structure. A real change of electronic state at a given structure shows against its single point, and is then listed as a doubt.", "states": "All of these are r²SCAN+rVV10's, unless a key names another method. An atom's number is its place in the cell, and a bonded neighbour is any atom within about 1.3 times the sum of the covalent radii, which at a saddle can be a mere contact. Energies count from the surface before the step, with any arriving gas far away. An imaginary wavenumber is from DFT's curvature along a direction that the optimiser's model gave, so its size is a lower limit. Where a molecule has no bound empty level, its LUMO is a state of its box. A d band's centre is taken from 10 eV below the Fermi level to 5 eV above. The dipole is the whole cell's, and is positive where its positive end is on top. Lists of vibrations hold the other atoms still, and so can give a smaller imaginary one. Positions are those of the molecule and the atoms that hold it, with the vacuum along +z."}, "known_errors": ["This method's transition states missed our check against measurements: r²SCAN+rVV10 put 18 of 19, mostly of small molecules on silicon and metals, lower against the gas than experiments do, and was off by 0.38 eV on average (76% of their mean size, or 3.7 decades in a rate at 250 °C), and rev-vdW-DF2 by 0.30 eV (59%). A second check judged r²SCAN+rVV10's mean errors by pass marks that we fixed beforehand. Its measurements are mostly of small molecules, and its desorptions mostly of weakly bound ones, near 200 K. The 55 free-energy barriers to desorption from metals were 22% off, mostly too high, which passes, but is no better than guessing one value for all (rev-vdW-DF2 was 30% off, mostly too low, and misses). Without Au and Ag r²SCAN+rVV10's error is 32%, which would miss. The 31 on bare oxides and graphite were 18% off, which passes (rev-vdW-DF2 was 29% off, and misses). The 20 prefactors of desorption were 1.5 decades off, mostly too high, which only just passes, but is no better than guessing one value for all. The 16 free-energy barriers to a first reaction on metals were 26% off, mostly too low, which misses (rev-vdW-DF2 was 26% off, mostly too low, and misses). The 14 free-energy barriers to a layer's decomposition on metals were 51% off, mostly too high, which misses, and is no better than guessing one value for all (rev-vdW-DF2 was 50% off, and misses). The worst was four times too high, in a perfect layer that left its fragments no free site, and 3 more layers gave no value. The 10 chances that a precursor reacts at a collision were 4.2 decades off, too high in 8, which misses, and is no better than guessing one value for all (rev-vdW-DF2 was 4.0 decades off, too high in 8, and misses). About half of those references are our estimates from the dose that saturates a face, whereas the calculation is for its best site. The 12 chances that H₂ or CH₄ reacts at a collision with a metal were 1.6 decades off, too high in 12, which passes (rev-vdW-DF2 was 1.0 decades off, too high in 10, and passes). The 43 full layers' densities were 27% off, which misses. On metals the outcome was right for 42 of 43 molecules that react on heating, and 18 of 27 that leave whole, which misses. Another 5 of its slowest cases hadn't ended. No rate was checked for a precursor of Mo, Ru or Hf, on a native oxide, or for any precursor on a layer.", "In r²SCAN+rVV10, 39 bound states moved by 0.02 eV on average (1% of the binding), and by 0.2 eV at most. The tops of 34 fastest reactions moved by 0.11 eV (11% of the barrier): four were lower by 0.1 to 0.5 eV, and three were higher, the worst by 0.8 and 1.2 eV. Once a slower reaction's top fell by 0.5 eV, which made it the fastest. Both searches share their potentials and their rules for sites, so they can miss the same path.", "Outside the rates, energies are electronic ones, extrapolated to no smearing, with no zero-point, thermal or entropy terms and no spin–orbit coupling. They hold for this slab and coverage, and the slab's size wasn't varied for this case.", "The face is one ideal slab, without steps, defects or impurities other than any that its description names, and it carries one such molecule in each cell.", "These are calculated steps on ideal slabs, and no forecast of whether or where a film grows, even where the methods agree. A rule that we built on such steps called 22 of 50 published cases of selective deposition rightly (44%), where always saying “no selectivity” gets 25."], "doubts": ["The pattern of O is borrowed from W(110)."], "binding": {"value": {"quantity": "adsorption energy, which is negative where it binds. With its sign turned it's the barrier to desorption, if none lies in the way of adsorption", "eV": {"r²SCAN+rVV10": -1.45, "optB88-vdW": -1.4, "rev-vdW-DF2": -1.29, "RPBE": 0.03}, "agreement": "The slab's 3 methods with dispersion agree on the sign, and span 0.16 eV, or 11% of r²SCAN+rVV10's value."}, "relaxed_poses_above_the_lowest_in_r²SCAN+rVV10_eV": "0.00 (it reacted), 0.96, 0.99, 1.02, 1.03, 1.11. These are the relaxations' own energies, before any search for a lower magnetic state.", "held_by": "1 bond between its S and the face's Mo", "shortest_distances_Å": {"its S to the face's Mo": 2.59}, "states": {"the surface alone": {"bonded_neighbours_Å": {"Mo52": "O68 2.02, 10 Mo at 2.60 to 3.18", "Mo64": "O71 2.04, O72 2.05, 10 Mo at 2.60 to 3.17"}, "bader_charges_e": {"Mo52": 0.37, "Mo64": 0.62}, "work_function_eV": 5.17, "d_band_centres_from_the_fermi_level_eV": {"Mo52": -0.53, "Mo64": -0.45}, "dipole_e_Å": -0.25}, "the free molecule": {"bonded_neighbours_Å": {"S77": "H87 1.34, C76 1.82"}, "bader_charges_e": {"S77": 0.0}, "homo_lumo_gap_eV": {"r²SCAN+rVV10": 5.37}}, "the bound molecule": {"bonded_neighbours_Å": {"Mo52": "O68 2.11, S77 2.59, 10 Mo at 2.60 to 3.25", "Mo64": "O72 2.03, O71 2.07, 10 Mo at 2.60 to 3.19", "S77": "H87 1.35, C76 1.83, Mo52 2.59"}, "bader_charges_e": {"Mo52": 0.47, "Mo64": 0.64, "S77": -0.05, "sum over the atoms from the gas": 0.12}, "work_function_eV": 4.11, "dipole_e_Å": 0.41}}, "vibrations": {"method": "r²SCAN+rVV10, harmonic, with imaginary wavenumbers written as negative", "moving_atoms": "C4H10S", "zero_point_energy_less_the_reactants_eV": 0.03, "wavenumbers_per_cm": [3108, 3103, 3065, 3046, 3045, 3020, 3003, 2970, 2834, 2610, 1489, 1477, 1468, 1457, 1448, 1394, 1371, 1318, 1313, 1288, 1242, 1216, 1126, 1088, 1063, 1029, 939, 901, 853, 763, 722, 691, 537, 389, 331, 248, 209, 177, 157, 141, 112, 91, 66, 44, 42]}, "positions_Å": "Mo52 4.40 2.61 12.76; Mo64 1.81 2.53 12.67; C73 1.87 7.25 16.46; C74 3.03 6.29 16.65; C75 2.74 4.93 16.03; C76 3.91 3.97 16.19; S77 3.75 2.40 15.26; H78 1.65 7.39 15.40; H79 0.95 6.88 16.93; H80 2.10 8.24 16.88; H81 3.25 6.17 17.71; H82 3.93 6.70 16.18; H83 1.82 4.49 16.44; H84 2.54 5.07 14.95; H85 4.05 3.68 17.24; H86 4.84 4.40 15.82; H87 2.43 2.17 15.44"}, "reactions": [{"sort": "scission of its S–H bond on the face's metal atoms", "equation": "BuSH → SBu* + H*, by S–H scission, on the face's metal atoms", "reacting_bonds": {"where_the_path's_search_began": "over one Mo atom", "bonds_to_break": ["S77–H87"], "pairs_that_the_search_drew_together": ["H87–Mo51", "S77–Mo51"]}, "outcome": "One saddle was found on the path. The product has a lower form, which a learned potential found and DFT relaxed, and the way to it wasn't calculated. The reaction energy is that form's.", "values": [{"quantity": "barrier, from the bound molecule to the highest saddle", "eV": {"r²SCAN+rVV10": 0.36, "optB88-vdW": 0.43, "rev-vdW-DF2": 0.35, "RPBE": 0.43}, "agreement": "The slab's 3 methods with dispersion span 0.08 eV, or 22% of r²SCAN+rVV10's value."}, {"quantity": "energy of the highest saddle, from the reactants apart", "eV": {"r²SCAN+rVV10": -1.09, "optB88-vdW": -0.97, "rev-vdW-DF2": -0.94, "RPBE": 0.46}, "agreement": "The slab's 3 methods with dispersion agree on the sign, and span 0.15 eV, or 14% of r²SCAN+rVV10's value. RPBE, without dispersion, has the opposite sign to r²SCAN+rVV10."}, {"quantity": "reaction energy with all the products on the surface, from the reactants apart", "eV": {"r²SCAN+rVV10": -2.52, "optB88-vdW": -2.23, "rev-vdW-DF2": -2.28, "RPBE": -1.09}, "agreement": "The slab's 3 methods with dispersion agree on the sign, and span 0.29 eV, or 12% of r²SCAN+rVV10's value. RPBE, without dispersion, has the same sign as r²SCAN+rVV10."}], "notes": ["In the potential, 3 of the 27 paths that were found reached the product with no saddle."], "states": [{"state": "the path's start", "is": "a minimum", "energy_eV": -1.38, "lengths_Å": {"S77–H87": 1.35, "H87–Mo51": 3.0, "S77–Mo51": 2.6}, "bonded_neighbours_Å": {"Mo51": "O67 2.12, 10 Mo at 2.60 to 3.27, S77 2.60", "S77": "H87 1.35, C76 1.84, Mo51 2.60", "H87": "S77 1.35"}, "bader_charges_e": {"Mo51": 0.47, "S77": -0.06, "H87": 0.04, "sum over the atoms from the gas": 0.1}, "work_function_eV": 4.2, "dipole_e_Å": 0.35}, {"state": "the saddle", "is": "a saddle", "energy_eV": -1.09, "lengths_Å": {"S77–H87": 1.52, "H87–Mo51": 2.03, "S77–Mo51": 2.61}, "imaginary_wavenumber_per_cm": 710, "bonded_neighbours_Å": {"Mo51": "H87 2.03, O67 2.09, 10 Mo at 2.59 to 3.20, S77 2.61", "S77": "H87 1.52, C76 1.84, Mo51 2.61, Mo63 2.62", "H87": "S77 1.52, Mo51 2.03"}, "bader_charges_e": {"Mo51": 0.48, "S77": -0.22, "H87": 0.0, "sum over the atoms from the gas": -0.07}, "work_function_eV": 4.29, "dipole_e_Å": 0.3, "other_bonds_since_the_reactants": "Mo63–S77 formed"}, {"state": "the path's end", "is": "a minimum", "energy_eV": -2.23, "lengths_Å": {"S77–H87": 2.76, "H87–Mo51": 2.77, "S77–Mo51": 2.42}, "bonded_neighbours_Å": {"Mo51": "O67 2.08, S77 2.42, 10 Mo at 2.63 to 3.23", "S77": "C76 1.84, Mo51 2.42, Mo63 2.51", "H87": "Mo50 1.83, Mo62 1.91"}, "bader_charges_e": {"Mo51": 0.61, "S77": -0.41, "H87": -0.38, "sum over the atoms from the gas": -0.7}, "work_function_eV": 4.56, "dipole_e_Å": 0.13, "other_bonds_since_the_reactants": "Mo50–H87, Mo62–H87 and Mo63–S77 formed"}, {"state": "the settled product", "bonded_neighbours_Å": {"Mo51": "H87 2.06, O67 2.09, S77 2.38, 10 Mo at 2.69 to 3.19", "S77": "C76 1.84, Mo51 2.38, Mo52 2.43, Mo63 2.44", "H87": "Mo50 1.86, Mo62 2.06, Mo51 2.06"}, "bader_charges_e": {"Mo51": 0.67, "S77": -0.53, "H87": -0.42}, "work_function_eV": 4.32, "dipole_e_Å": 0.28}], "vibrations_at_its_top": {"method": "r²SCAN+rVV10, harmonic, with imaginary wavenumbers written as negative", "moving_atoms": "C4H10S", "zero_point_energy_less_the_reactants_eV": -0.08, "wavenumbers_per_cm": [3124, 3102, 3069, 3050, 3050, 3030, 3008, 2981, 2814, 1490, 1480, 1472, 1463, 1450, 1397, 1374, 1366, 1316, 1307, 1284, 1217, 1210, 1108, 1063, 1060, 1019, 915, 907, 783, 767, 727, 665, 401, 348, 251, 227, 216, 200, 145, 132, 108, 82, 54, 40, -706]}, "positions_Å": {"the saddle": "Mo51 5.34 0.03 12.72; Mo63 2.75 0.00 12.78; C73 2.99 4.77 16.62; C74 4.07 3.70 16.69; C75 3.62 2.42 16.00; C76 4.70 1.35 15.99; S77 4.12 -0.10 15.02; H78 2.75 5.01 15.58; H79 2.07 4.45 17.10; H80 3.33 5.70 17.09; H81 4.32 3.48 17.74; H82 4.99 4.05 16.21; H83 2.69 2.04 16.44; H84 3.36 2.68 14.95; H85 4.88 0.96 16.99; H86 5.63 1.70 15.56; H87 5.22 -0.99 14.47", "the settled product": "Mo50 6.27 -2.49 12.67; Mo51 5.39 0.05 12.73; Mo52 4.40 2.67 12.69; Mo62 3.61 -2.58 12.70; Mo63 2.68 0.00 12.74; C73 1.51 3.18 17.54; C74 2.80 2.82 16.82; C75 3.20 1.37 17.03; C76 4.43 0.94 16.26; S77 4.07 1.03 14.46; H78 0.68 2.57 17.17; H79 1.59 3.01 18.62; H80 1.24 4.23 17.39; H81 3.62 3.48 17.15; H82 2.67 3.01 15.75; H83 3.40 1.19 18.10; H84 2.36 0.71 16.77; H85 4.73 -0.09 16.45; H86 5.29 1.60 16.40; H87 5.08 -1.66 13.83"}}, {"sort": "scission of its S–H bond at the face's O", "equation": "BuSH → SBu* + H*, by S–H scission, with the H going to the face's O", "reacting_bonds": {"where_the_path's_search_began": "with the molecule's H brought to an O atom bonded to three Mo, and its S to a Mo atom bonded to ten Mo and two O", "bonds_to_form": ["H87–O69"], "bonds_to_break": ["S77–H87"], "pairs_that_the_search_drew_together": ["S77–Mo53"]}, "outcome": "One saddle was found on the path.", "values": [{"quantity": "barrier, from the bound molecule to the highest saddle", "eV": {"r²SCAN+rVV10": 0.29, "optB88-vdW": 0.35, "rev-vdW-DF2": 0.28, "RPBE": 0.32}, "agreement": "The slab's 3 methods with dispersion span 0.07 eV, or 24% of r²SCAN+rVV10's value."}, {"quantity": "energy of the highest saddle, from the reactants apart", "eV": {"r²SCAN+rVV10": -1.15, "optB88-vdW": -1.05, "rev-vdW-DF2": -1.01, "RPBE": 0.35}, "agreement": "The slab's 3 methods with dispersion agree on the sign, and span 0.14 eV, or 12% of r²SCAN+rVV10's value. RPBE, without dispersion, has the opposite sign to r²SCAN+rVV10."}, {"quantity": "reaction energy with all the products on the surface, from the reactants apart", "eV": {"r²SCAN+rVV10": -1.83, "optB88-vdW": -1.65, "rev-vdW-DF2": -1.6, "RPBE": -0.22}, "agreement": "The slab's 3 methods with dispersion agree on the sign, and span 0.23 eV, or 13% of r²SCAN+rVV10's value. RPBE, without dispersion, has the same sign as r²SCAN+rVV10."}], "states": [{"state": "the saddle", "is": "a saddle", "energy_eV": -1.15, "lengths_Å": {"H87–O69": 1.4, "S77–H87": 1.52, "S77–Mo53": 2.72}, "angles_deg": {"S77–H87–O69": 151}, "imaginary_wavenumber_per_cm": 905, "bonded_neighbours_Å": {"Mo53": "O65 2.05, O68 2.08, 10 Mo at 2.57 to 3.19, S77 2.72", "O69": "Mo61 2.05, Mo62 2.06, Mo57 2.18", "S77": "H87 1.52, C76 1.85, Mo57 2.59, Mo53 2.72", "H87": "S77 1.52"}, "bader_charges_e": {"Mo53": 0.73, "O69": -1.14, "S77": -0.41, "H87": 0.36, "sum over the atoms from the gas": 0.08}, "work_function_eV": 4.22, "dipole_e_Å": 0.34, "other_bonds_since_the_reactants": "Mo57–S77 formed"}, {"state": "the path's end", "is": "a minimum", "energy_eV": -1.83, "lengths_Å": {"H87–O69": 0.96, "S77–H87": 2.77, "S77–Mo53": 2.47}, "bonded_neighbours_Å": {"Mo53": "O65 2.07, O68 2.10, S77 2.47, 10 Mo at 2.59 to 3.21", "O69": "H87 0.96, Mo61 2.09, Mo62 2.14, Mo57 2.23", "S77": "C76 1.86, Mo57 2.45, Mo53 2.47", "H87": "O69 0.96"}, "bader_charges_e": {"Mo53": 0.79, "O69": -1.23, "S77": -0.51, "H87": 0.62, "sum over the atoms from the gas": 0.19}, "work_function_eV": 4.16, "dipole_e_Å": 0.38, "other_bonds_since_the_reactants": "Mo57–S77 formed"}]}], "other_sorts_that_were_searched": [{"sort": "scission of one of its C–H bonds on the face's metal atoms", "equation": "BuSH → C₄H₉S* + H*, by C–H scission, on the face's metal atoms", "outcome": "The potential ranked it behind those above, so DFT didn't follow it."}, {"sort": "scission of one of its C–H bonds at the face's O", "equation": "BuSH → C₄H₉S* + H*, by C–H scission, with the H going to the face's O", "outcome": "The potential ranked it behind those above, so DFT didn't follow it."}, {"sort": "scission of its C–S bond", "equation": "BuSH → SH* + C₄H₉*", "outcome": "The potential ranked it behind those above, so DFT didn't follow it."}], "rates": {"about": "Rates are by transition-state theory, from each named method's energies on r²SCAN+rVV10's structures, with a value for each temperature. The spread is the range of the methods' logarithms. rev-vdW-DF2 and optB88-vdW are close kin, so their agreement shows little. Gases are ideal, with their translation, rigid rotation, symmetry number and spin. Calculated vibrations are r²SCAN+rVV10's harmonic ones, of the whole molecule and of the surface's light atoms that it engages. A small imaginary one counts as real, and any under 50 cm⁻¹ is raised to that. Estimated vibrations come from a rule of ours, which turns a gas's rigid motions into soft vibrations and is fitted to calculated ones, so their prefactors are only typical ones. On 919 calculated states, most of them outside that fit, it misses the free energy's thermal part by 12% on average (about 13-fold in a rate at 280 °C), and by far more with bulky ligands, so it's shifted to match a like calculated state where there is one. Every site is taken to cover 0.2 nm², to match the calculated one, to ignore its neighbours and to trap each molecule that strikes it while it's empty. Desorption follows from that by detailed balance. “At once” marks a constant over kT/h, about 10¹³ s⁻¹, where this theory fails and no spread is given. A reaction's rate is how fast an unreacted site is converted for good, if that were its only reaction. A product can fall back until its by-product leaves, or until a further step uses it up, which is assumed to take a second. Only the time that a site spends unreacted is counted, so a rate can exceed that step's. An H atom that splits off an arriving molecule on a metal is assumed not to return. The rate includes the wait for a molecule, so it can't exceed the collisions, and methods that all reach that limit may still differ on the barrier. Tunnelling, other conformers and a weakly bound molecule's free gliding are left out, so the spread isn't the whole error. These are single steps on an ideal face, and not rates of growth.", "celsius": [150, 250, 350, 450], "gas_pressure_Pa": 10, "log10_collisions_with_a_site_per_second": [4.4, 4.4, 4.3, 4.3], "the_whole_molecule": {"vibrations": "calculated", "entropy_of_adsorption_J_per_mol_K_at_250_C_and_1_bar": -185, "desorption": {"log10_prefactor_per_second_at_250_C": 17.8, "arrhenius_activation_energy_eV_at_250_C": {"r²SCAN+rVV10": 1.36, "rev-vdW-DF2": 1.2, "optB88-vdW": 1.31}, "log10_rate_constant_per_second": {"r²SCAN+rVV10": [1.7, 4.8, 6.9, 8.4], "rev-vdW-DF2": [3.5, 6.3, 8.1, 9.4], "optB88-vdW": [2.2, 5.2, 7.2, 8.7], "spread": [1.8, 1.5, 1.2, 1.0]}}, "log10_share_of_sites_taken_if_it_did_not_react": {"r²SCAN+rVV10": [0.0, -0.6, -2.5, -4.0], "rev-vdW-DF2": [-0.1, -1.9, -3.8, -5.1], "optB88-vdW": [0.0, -0.9, -2.9, -4.4], "spread": [0.1, 1.3, 1.3, 1.1]}}, "reactions": [{"equation": "BuSH → SBu* + H*, by S–H scission, on the face's metal atoms", "note": "By r²SCAN+rVV10 at 450 °C its H could return within a second, so its rate holds only if that H is carried off.", "vibrations": "calculated and estimated", "over_its_transition_state_from_the_bound_molecule": {"log10_prefactor_per_second_at_250_C": 12.7, "arrhenius_activation_energy_eV_at_250_C": {"r²SCAN+rVV10": 0.27, "rev-vdW-DF2": 0.26, "optB88-vdW": 0.34}, "log10_rate_constant_per_second": {"r²SCAN+rVV10": [9.5, 10.1, 10.5, 10.8], "rev-vdW-DF2": [9.6, 10.2, 10.6, 10.9], "optB88-vdW": [8.6, 9.4, 10.0, 10.3], "spread": [1.0, 0.8, 0.6, 0.6]}}, "log10_reverse_rate_constant_per_second": {"r²SCAN+rVV10": [-3.2, -0.1, 2.0, 3.5], "rev-vdW-DF2": [-2.0, 0.8, 2.8, 4.2], "optB88-vdW": [-1.0, 1.6, 3.4, 4.7], "spread": [2.2, 1.7, 1.4, 1.2]}, "log10_chance_that_a_colliding_molecule_reacts_before_it_leaves": {"r²SCAN+rVV10": [0.0, 0.0, 0.0, 0.0], "rev-vdW-DF2": [0.0, 0.0, 0.0, 0.0], "optB88-vdW": [0.0, 0.0, 0.0, 0.0], "spread": [0.0, 0.0, 0.0, 0.0]}, "log10_rate_per_site_per_second_if_it_were_the_only_reaction": {"r²SCAN+rVV10": [4.4, 4.4, 4.3, 4.3], "rev-vdW-DF2": [4.4, 4.4, 4.3, 4.3], "optB88-vdW": [4.4, 4.4, 4.3, 4.3], "spread": [0.0, 0.0, 0.0, 0.0]}}, {"equation": "BuSH → SBu* + H*, by S–H scission, with the H going to the face's O", "note": "By r²SCAN+rVV10 at 150 °C its product mostly falls back, so its rate rests on the assumed further step, and would be higher if that is quicker.", "vibrations": "calculated", "over_its_transition_state_from_the_bound_molecule": {"log10_prefactor_per_second_at_250_C": 13.0, "log10_rate_constant_per_second": {"r²SCAN+rVV10": [10.5, 11.0, 11.3, 11.6], "rev-vdW-DF2": [10.7, 11.1, 11.4, 11.6], "optB88-vdW": [9.8, 10.4, 10.8, 11.1], "spread": [0.9, 0.7, 0.6, 0.5]}}, "log10_rate_per_site_per_second_if_it_were_the_only_reaction": {"r²SCAN+rVV10": [3.7, 2.5, 0.0, -1.8], "rev-vdW-DF2": [2.9, 0.5, -1.8, -3.4], "optB88-vdW": [2.2, 0.9, -1.4, -3.1], "spread": [1.5, 2.0, 1.8, 1.6]}}]}, "run_times": ["placing of the adsorbate's starts, by geometry alone: 4 s on 4 vCPUs (AMD EPYC).", "relaxations with a learned potential, and not DFT, 2 runs (87 atoms): 1 to 46 s each on one shared H100.", "anneals by molecular dynamics, and relaxations with a learned potential, and not DFT, 3 runs (87 atoms): 16 to 53 s each on one shared H100.", "search for poses with the learned potential PET-MAD-S 1.6.0 and D3 (87 atoms): 1,152 s on 16 vCPUs (AMD EPYC).", "r²SCAN+rVV10 relaxation, with the learned potential PET-MAD choosing the steps, 12 runs (72 to 87 atoms): 140 to 1,479 s each on 16 vCPUs (AMD EPYC, Intel Xeon).", "r²SCAN+rVV10 single point, with a search for lower electronic states, 13 runs (72 to 87 atoms): 702 to 2,459 s each on 16 vCPUs (AMD EPYC, Intel Xeon).", "r²SCAN+rVV10 relaxation of a molecule in the DFT code, with the learned potential PET-MAD choosing the steps (15 atoms): 25 s on 8 vCPUs (AMD EPYC).", "r²SCAN+rVV10 single point of a molecule in the DFT code, with a search for lower electronic states (15 atoms): 36 s on 8 vCPUs (AMD EPYC).", "search for the step's paths with the learned potential PET-MAD and D3(BJ), 5 runs (87 atoms): 763 to 2,910 s each on 16 vCPUs (AMD EPYC, Intel Xeon).", "r²SCAN+rVV10 search for saddles and their ends in the DFT code, with the learned potential PET-MAD choosing the steps, 2 runs (87 atoms): 3,725 to 7,210 s each on 32 vCPUs (Intel Xeon).", "rev-vdW-DF2 single point, with a search for lower electronic states, 3 runs (72 to 87 atoms): 455 to 716 s each on 16 vCPUs (AMD EPYC, Intel Xeon).", "optB88-vdW single point, with a search for lower electronic states, 3 runs (72 to 87 atoms): 440 to 1,262 s each on 16 vCPUs (AMD EPYC, Intel Xeon).", "RPBE single point, with a search for lower electronic states, 3 runs (72 to 87 atoms): 412 to 834 s each on 16 vCPUs (AMD EPYC, Intel Xeon).", "rev-vdW-DF2 single point of a molecule in the DFT code, with a search for lower electronic states (15 atoms): 18 s on 8 vCPUs (AMD EPYC).", "optB88-vdW single point of a molecule in the DFT code, with a search for lower electronic states (15 atoms): 18 s on 8 vCPUs (AMD EPYC).", "RPBE single point of a molecule in the DFT code, with a search for lower electronic states (15 atoms): 21 s on 8 vCPUs (AMD EPYC).", "rev-vdW-DF2 single points on 3 structures in the DFT code, with a search for lower electronic states, 2 runs (87 atoms): 1,151 to 1,331 s each on 16 vCPUs (AMD EPYC).", "optB88-vdW single points on 3 structures in the DFT code, with a search for lower electronic states, 2 runs (87 atoms): 1,043 to 3,651 s each on 16 vCPUs (AMD EPYC, Intel Xeon).", "RPBE single points on 3 structures in the DFT code, with a search for lower electronic states, 2 runs (87 atoms): 1,209 to 1,324 s each on 16 vCPUs (AMD EPYC).", "r²SCAN+rVV10 force constants by finite differences in the DFT code, 9 runs (72 to 87 atoms): 317 to 9,712 s each on 16 vCPUs (AMD EPYC, Intel Xeon).", "r²SCAN+rVV10 force constants by finite differences in the DFT code (15 atoms): 478 s on 8 vCPUs (AMD EPYC)."]}